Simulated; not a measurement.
{"formula": "Fe5Pt6Cu", "space_group": "Cmmm", "property": "plasma frequency and Fermi velocity", "method": {"name": "r²SCAN", "program": "The DFT code and BoltzTraP2 26.3.1", "known_error": "In our tests on 28 metals, its plasma frequencies missed the measured ones by 13% in the median and were mostly too high, most of all in the magnets Fe and FeSn, at 1.7 and 2.6 times the measured."}, "notes": ["BoltzTraP2 interpolated the bands from 1367 irreducible k-points. The sums over the Fermi surface are at 300 K, without spin–orbit coupling. The plasma frequency is Drude's, unscreened. All electrons are taken to have one mean free path λ, which isn't calculated. Correlations that make electrons heavier are left out.", "These are the figures of the magnetic order that is given, and can change much with that order.", "The remaining notes are on the crystal's structure and ground state.", "r²SCAN puts the magnetic metals Cr, Fe and Co too low in energy beside many of their compounds, so one that has been made can seem unstable, most of all where that element is among its competing phases.", "r²SCAN can give a metal moments that are too large, or that the real one lacks, and can choose the wrong order."], "structure": {"cell": {"a": 3.914, "b": 11.699, "c": 7.286}, "sites": [["Fe", "2a", 0, 0, 0], ["Fe", "4i", 0, 0.326, 0], ["Fe", "4j", 0, 0.3403, 0.5], ["Pt", "4l", 0, 0.5, 0.2448], ["Pt", "8n", 0, 0.1672, 0.2568], ["Cu", "2d", 0, 0, 0.5]], "relaxed_in": "r²SCAN", "starting_structure": "a calculated one from the Alexandria database"}, "values": {"plasma_frequency_eV": 5.48, "rms_fermi_velocity_1e5_m_per_s": 5.96, "resistivity_times_mean_free_path_1e-16_ohm_m2": 13.1, "lowest_plasma_frequency_eV": 5.34, "highest_plasma_frequency_eV": 5.67, "resistivity_times_mean_free_path_along_best_axis_1e-16_ohm_m2": 11.7, "resistivity_times_mean_free_path_along_worst_axis_1e-16_ohm_m2": 15.8, "spin_polarisation_of_current_percent": 74}, "ground_state": {"method": "r²SCAN", "program": "dft", "energy_above_hull_meV_per_atom": 13, "magnetic_order": "ferromagnetic"}, "notes_on_the_results": {"notes": ["The plasma frequency is 5.67 eV along a, 5.43 along c and 5.34 along b, with a root mean square of 5.48.", "The resistivity times λ is 11.7 × 10⁻¹⁶ Ω m² along a, 12.6 along b and 15.8 along c, with a harmonic mean of 13.1.", "The mean plasma frequency is 5.11 eV for the majority spin and 2.00 eV for the minority spin, which add in squares. In these sums the two spins have 0.13 and 0.32 states per eV and atom, with root-mean-square velocities of 10.4 and 2.57 × 10⁵ m/s. With one relaxation time, the current's spin polarisation is 74%, in favour of the majority spin."]}, "run_times": {"this_property": ["r²SCAN single point with band energies, 15 runs (12 atoms, 540 k-points, spin-polarised): from 19 s (bands at 273 k-points) to 75 s (bands at 160 k-points) on 16 vCPUs, summing to 9.9 min.", "BoltzTraP2, band interpolation and Boltzmann transport, 4 runs (12 atoms, 16 bands): from 37 s (551 irreducible k-points) to 63 s (1,367 irreducible k-points) on 4 vCPUs (AMD EPYC), summing to 3.2 min.", "Together these used 2.9 vCPU-hours."]}}